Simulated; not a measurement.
{"formula": "WRu3", "space_group": "Pmmn", "property": "relaxed structure and formation energy", "method": {"name": "r²SCAN", "program": "dft", "known_error": "On alloys and other crystals with few anions or none in our tests, it missed measured formation enthalpies by 0.05 eV per atom and volumes by 1.5% on average. Its competing phases and elements may have used one too. Put on one zero, their energies agreed within 0.13 meV per atom in nine of ten, but about one magnetic run in fifty ended in another state."}, "notes": ["A learned potential took the relaxation's first steps, and DFT finished it. No distortion of lower symmetry was looked for, except any that an order of spins or orbitals brings, so the crystal may be unstable against one.", "The values with spin–orbit coupling rest on a further run, with no atom moved. All the others leave it out.", "The hull is built from a list of measured and predicted phases of these elements, in the same method. Most of those were relaxed by a learned potential and then loosely by DFT, which in a few left the potential's cell as it was.", "In our tests the cohesive energies of 22 transition metals missed by 0.4 eV per atom on average, and a compound carries its elements' errors in proportion.", "The states at the Fermi level are averaged over about 0.1 eV.", "A label such as Ru1 counts that element's sites, in the structure's order.", "The formation energy is relative to bcc W and hcp Ru."], "caution": "Some of these results are doubtful; see the notes after them.", "structure": {"origin_choice": 2, "cell": {"a": 4.334, "b": 5.476, "c": 4.739}, "sites": [["W", "2a", 0.25, 0.25, 0.1626], ["Ru", "2b", 0.25, 0.75, 0.1683], ["Ru", "4e", 0.25, 0.0001, 0.6669]], "relaxed_in": "r²SCAN", "before_relaxation": {"source": "a calculated one from the Alexandria database", "space_group": "Pmmn", "origin_choice": 2, "cell": {"a": 4.369, "b": 5.519, "c": 4.783}, "sites": [["W", "2a", 0.25, 0.25, 0.164], ["Ru", "2b", 0.25, 0.75, 0.1679], ["Ru", "4e", 0.25, 0.0003, 0.6664]]}}, "values": {"formation_energy_eV_per_atom": -0.035, "energy_above_hull_meV_per_atom": 16, "cohesive_energy_eV_per_atom": 6.75, "band_gap_eV": 0.0, "states_at_fermi_level_per_eV_per_atom": 0.99, "unenhanced_sommerfeld_coefficient_mJ_per_K2_per_mol_of_atoms": 2.33, "density_g_per_cm3": 14.38, "volume_Å3_per_atom": 14.06, "magnetic_order": "none", "formation_energy_with_spin_orbit_eV_per_atom": -0.029, "band_gap_with_spin_orbit_eV": 0.0, "states_at_fermi_level_with_spin_orbit_per_eV_per_atom": 1.0, "dimensions_of_bonding": 3, "is_polar": false, "nearest_neighbours_Å": {"Ru–Ru": 2.68, "W–Ru": 2.68}, "neighbours": {"W": "12 Ru at 2.68 to 2.75 Å [anticuboctahedron]", "Ru1": "4 W (2 at 2.68 and 2 at 2.74 Å) and 8 Ru (4 at 2.68, 2 at 2.73 and 2 at 2.74 Å) [anticuboctahedron]", "Ru2": "8 Ru (4 at 2.68, 1 at 2.73 and 3 at 2.74 Å) and 4 W (2 at 2.69, 1 at 2.72 and 1 at 2.75 Å) [anticuboctahedron]"}, "shortest_distances_of_other_pairs_Å": {"W–W": 3.82}, "lowest_mixture_of_other_formulas": [{"formula": "W3Ru13", "space_group": "P-6m2", "share_of_atoms": 0.923, "formation_energy_eV_per_atom": -0.052, "structure_is_from": "our own calculations"}, {"formula": "W", "share_of_atoms": 0.077}], "energy_above_that_mixture_meV_per_atom": 14}, "notes_on_the_results": {"notes": ["The crystal lies 16 meV per atom above another structure of this formula, one from the Materials Project in space group P6_3/mmc. That structure has a formation energy of −0.051 eV per atom and 14.0 Å³ per atom, and is listed with 8 atoms in its primitive cell. On its own mesh of k-points, that structure's gap is zero in r²SCAN.", "No lower state came from starting with parallel or opposed spins."]}, "run_times": {"relaxation_and_ground_state": ["The learned potential PET-MAD, first guess at the structure, which DFT may not use (8 atoms): 15 s on 4 vCPUs (Intel Xeon).", "r²SCAN single point, 16 runs (8 atoms): from 7 s (300 k-points, light settings) to 42 s (300 k-points, spin-polarised, light settings) on 4 vCPUs, summing to 5.0 min.", "r²SCAN single point, 2 runs (16 atoms, 150 k-points, spin-polarised, light settings): 8 to 12 s each on 16 vCPUs (AMD EPYC).", "r²SCAN relaxation, 2 runs (8 atoms): 8 s (350 k-points, 6 steps) and 8 s (784 k-points, 4 steps) on 16 vCPUs (AMD EPYC).", "r²SCAN single point with band energies (8 atoms, 420 k-points, bands at 320 k-points): 8 s on 16 vCPUs (AMD EPYC).", "r²SCAN single point with density of states (8 atoms, 216 k-points, 1,728-point k-mesh for the density of states): 7 s on 16 vCPUs (AMD EPYC).", "r²SCAN+SOC single point with density of states (8 atoms, 216 k-points, 1,728-point k-mesh for the density of states): 21 s on 16 vCPUs (AMD EPYC).", "Together these used 40 vCPU-minutes."]}}